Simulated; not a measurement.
{"formula": "RhSbS", "space_group": "P2_13", "property": "elastic stiffness", "method": {"name": "r²SCAN, from the stresses under strains of about 1% with the atoms relaxed, at 0 K", "program": "our DFT code", "known_error": "In our tests of r²SCAN on semiconductors and insulators without moments, the bulk modulus was typically 6% from the measured one (167 crystals), and the shear modulus 4%, mostly too high (57)."}, "notes": ["The constants are the independent ones, in Voigt's notation.", "The first three moduli are a polycrystal's, as Hill's means of Reuss's and Voigt's bounds, and they give the sound speeds and the Debye temperature. The hydrostatic bulk modulus is a single crystal's, in the limit of zero pressure. The minimum conductivity is Cahill's estimate of what vibrations alone would carry in the same solid fully disordered, at high temperature, and isn't the crystal's.", "An elastically stable crystal can still have unstable vibrations.", "The values leave out spin–orbit coupling."], "caution": "The crystal's structure or ground state is in some doubt; see the notes after the results.", "structure": {"cell": {"a": 6.07}, "sites": [["Rh", "4a", 0.261, 0.261, 0.261], ["Sb", "4a", 0.6296, 0.6296, 0.6296], ["S", "4a", 0.8674, 0.8674, 0.8674]], "relaxed_in": "r²SCAN", "starting_structure": "a calculated one from the Materials Project"}, "values": {"bulk_modulus_GPa": 131, "shear_modulus_GPa": 81.0, "young_modulus_GPa": 201, "poisson_ratio": 0.24, "elastically_stable": true, "elastic_constants_GPa": {"C11": 269, "C12": 61.8, "C44": 68.7}, "density_g_per_cm3": 7.63, "hydrostatic_bulk_modulus_GPa": 131, "bulk_modulus_bounds_GPa": [131, 131], "shear_modulus_bounds_GPa": [79.4, 82.6], "universal_anisotropy_index": 0.2, "bulk_over_shear_modulus": 1.61, "young_moduli_along_x_y_z_GPa": [246, 246, 246], "linear_compressibilities_along_x_y_z_per_TPa": [2.55, 2.55, 2.55], "longitudinal_sound_speed_km_per_s": 5.6, "transverse_sound_speed_km_per_s": 3.26, "mean_sound_speed_km_per_s": 3.62, "debye_temperature_K": 406, "minimum_lattice_thermal_conductivity_W_per_m_K": 0.96}, "measured": ["Measured: density 7.79 g/cm³ (pyrite type, 298 K, ordered, X-ray density)."], "ground_state": {"method": "r²SCAN", "program": "our DFT code", "energy_above_hull_meV_per_atom": 0, "magnetic_order": "none"}, "notes_on_the_results": {"notes": ["The remaining notes are on the crystal's structure and ground state.", "Only estimates put some other structures of this formula higher, so one may still be lower. They rest partly on a stored DFT result in VASP's r²SCAN+D3, shifted by a fit to the scale of our DFT code's r²SCAN, and partly on a structure that a learned potential relaxed, and DFT didn't.", "Without spin–orbit coupling, a narrow gap in r²SCAN of a compound of Sb, Te, Hg or Tl can be too wide as well as too narrow."]}, "run_times": {"this_property": ["Our DFT code, r²SCAN relaxation in a fixed cell for the elastic constants, 2 runs (12 atoms, 5×5×5 k-mesh, 5 steps): 41 to 64 s each on 16 vCPUs (AMD EPYC)."]}}